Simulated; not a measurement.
{"formula": "YRh2Sn", "space_group": "P4/mmm", "property": "electric field gradients and quadrupole couplings", "method": {"name": "r²SCAN", "program": "dft", "known_error": "In our tests on 74 crystals, 83 quadrupole couplings of various elements lay typically 10% from the measured ones, and within 25% four times in five, though small ones can be far off."}, "notes": ["The gradients are for atoms at rest. Vzz is the tensor's principal value of largest size.", "Spin–orbit coupling is left out, which can move the gradients at and beside Sn. In our tests it moved some heavy elements' by next to nothing, and Bi's in Bi₂Se₃ by over half."], "caution": "Some of these results are doubtful; see the notes after them.", "values": {"sites": {"Y": {"Vzz_1e21_V_per_m2": 1.11, "asymmetry": 0.0}, "Rh": {"Vzz_1e21_V_per_m2": 3.98, "asymmetry": 0.56, "Vzz_axis": "at right angles to c"}, "Sn": {"Vzz_1e21_V_per_m2": 9.56, "asymmetry": 0.0}}}, "structure": {"cell": {"a": 4.475, "c": 3.614}, "sites": [["Y", "1a", 0, 0, 0], ["Rh", "2e", 0, 0.5, 0.5], ["Sn", "1c", 0.5, 0.5, 0]], "relaxed_in": "r²SCAN", "starting_structure": "a calculated one from the Open Quantum Materials Database"}, "ground_state": {"method": "r²SCAN", "program": "dft", "energy_above_hull_meV_per_atom": 42, "magnetic_order": "none"}, "notes_on_the_results": {"notes": ["By Löwdin's projections, Rh's d orbitals hold 8.48 electrons, and dxy + dx²−y² − (dxz + dyz)/2 − dz² is −0.01, with z along the axis of Vzz. These counts move charge from anions to cations, so they compare only between sites with like neighbours, and to about 0.03 electron. A positive imbalance makes Vzz more positive, but uneven p orbitals, which aren't counted, often outweigh it.", "At Y and Sn, a coarser mesh of k-points may change the gradient by up to a quarter, or by 0.04 × 10²¹ V/m² where it is small.", "The remaining notes are on the crystal's structure and ground state.", "The crystal lies 42 meV per atom above another structure of this formula, one from OQMD in space group I4/mmm."]}, "run_times": {"this_property": ["r²SCAN single point with electric field gradients (4 atoms, 13,608 k-points): 22 s on 16 vCPUs (Intel Xeon).", "r²SCAN single point with electric field gradients (4 atoms, 5,184 k-points): 39 s on 4 vCPUs (Intel Xeon).", "r²SCAN single point (4 atoms, 2,904 k-points): 22 s on 4 vCPUs (AMD EPYC).", "Together these used 9.9 vCPU-minutes."]}}